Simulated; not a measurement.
{"formula": "C2H6PONSCl2", "space_group": "P-1", "property": "band gap", "method": {"name": "HSE06, without phonons or spin–orbit coupling, but for the values that name the coupling", "program": "dft", "known_error": "In our tests on crystals of molecules or rare-gas atoms, HSE06's gap was 2 to 4.6 eV narrower than our G₀W₀'s and 3.8 narrower than one measured band gap, though 0.3 above one edge of absorption."}, "notes": ["Coordinates of k are in the reciprocal axes of the conventional cell."], "values": {"band_gap_eV": 5.15, "gap_type": "indirect", "valence_top_at": "zone-boundary point k = (0, 0.5, 0)", "conduction_bottom_at": "zone-boundary point k = (0.5, 0, 0)", "least_direct_gap_eV": 5.34, "least_direct_gap_at": "zone-boundary point k = (0.5, 0, 0)", "band_gap_with_spin_orbit_eV": 5.15}, "structure": {"cell": {"a": 5.944, "b": 7.624, "c": 8.575, "alpha": 71.23, "beta": 79.55, "gamma": 78.34}, "sites": [["C", "2i", 0.1265, 0.2315, 0.4769], ["C", "2i", 0.2777, 0.0051, 0.7767], ["H", "2i", 0.0487, 0.7569, 0.4578], ["H", "2i", 0.1012, 0.0266, 0.8375], ["H", "2i", 0.1485, 0.3592, 0.3754], ["H", "2i", 0.172, 0.1082, 0.4328], ["H", "2i", 0.3079, 0.8886, 0.724], ["H", "2i", 0.4021, 0.9833, 0.8625], ["P", "2i", 0.3283, 0.4515, 0.8144], ["O", "2i", 0.4389, 0.8197, 0.4701], ["N", "2i", 0.2542, 0.386, 0.6718], ["S", "2i", 0.3266, 0.2088, 0.6122], ["Cl", "2i", 0.1936, 0.2642, 0.0443], ["Cl", "2i", 0.3158, 0.6702, 0.1689]], "relaxed_in": "r²SCAN+rVV10", "starting_structure": "a measured one from the Crystallography Open Database"}, "ground_state": {"method": "r²SCAN+rVV10", "program": "dft", "energy_above_hull_meV_per_atom": 305, "band_gap_eV": 4.26, "magnetic_order": "none"}, "notes_on_the_results": {"notes": ["Spin–orbit coupling doesn't change the gap in r²SCAN on this structure, and so is taken not to change HSE06's."]}, "run_times": {"this_property": ["HSE06 single point with band energies (28 atoms, 18 k-points, bands at 8 k-points): 26 s on 16 vCPUs (Intel Xeon).", "r²SCAN single point (28 atoms, 24 k-points): 8 s on 4 vCPUs (Intel Xeon).", "r²SCAN single point (28 atoms, 120 k-points): 16 s on 16 vCPUs (Intel Xeon).", "r²SCAN single point with band energies, 3 runs (28 atoms, 24 k-points): from 9 s (bands at 117 k-points) to 12 s (bands at 61 k-points) on 16 vCPUs (Intel Xeon), summing to 31 s.", "r²SCAN+SOC single point with band energies (28 atoms, 24 k-points, with a search for the band edges over many further k-points): 17 s on 16 vCPUs (Intel Xeon).", "Together these used 25 vCPU-minutes.", "Of these, the runs added for a study of the band edges with spin–orbit coupling (methods run: r²SCAN, r²SCAN+SOC) used 18 vCPU-minutes.", "A calculation may also rest on runs that weren't added for it."]}}